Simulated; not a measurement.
{"property": "capture of carriers at a defect's level", "host": "4H-SiC", "formula": "SiC", "space_group": "P6_3mc", "defect": "a vacancy of C", "symbol": "v_C", "level": "(0/-1)", "lies_on": "the quasi-cubic site of C", "series": ["Capture at the levels of v_C in 4H-SiC", "Capture at the (0/-1) level of v_C in 4H-SiC, alone and with a neighbouring defect", "Capture at the (0/-1) level of defects on a site of C in 4H-SiC", "Capture at the (0/-1) level of a vacancy on a group-IV site, in several hosts"], "method": "Every value is calculated by DFT, and not measured, in our plane-wave PAW DFT code. Each is under its method's name: the screened hybrid HSE06; DD-r²SCAN, which is r²SCAN with a share of 1/ε∞ = 0.151 of unscreened exact exchange; the middle-range hybrid HISS; or plain r²SCAN, whose gap is too narrow. The cell has 160 sites, on r²SCAN's lattice, with a shifted 2×2×2 k-mesh and smooth cutoffs centred on 390 eV (HSE06, DD-r²SCAN, HISS and r²SCAN). Each charge's start came from a search of many sites, shapes and spins in r²SCAN and HSE06, on an earlier build. HSE06 relaxed those starts. To find two states that a downhill path joins, one charge's structure is then given the other charge and relaxed. Each method relaxed both states at those spins, and followed each along the line through the minima, with closed shells kept unpolarised. Lower electronic states were searched for at both minima's structures, and not at the other points. The points take a looser SCF tolerance than the default, which moved a test's energy by under 0.2 meV. Where the carrier leaves its orbital on the defect, the difference of the two curves is extended as a straight line. Levels have Kumagai and Oba's correction (Phys. Rev. B 89, 195205), and count from that method's own band edges. The ions beyond the cell are added, as a second vibration that a point charge displaces, to the relaxation energies, Huang–Rhys factors, light, barriers and cross-sections. Cross-sections follow Alkauskas, Yan and Van de Walle (Phys. Rev. B 90, 075202), on each method's anharmonic curves. All take HSE06's electron–phonon coupling with the bands within 26 meV of the edge, uncorrected for the cell's charge, and a point charge's Sommerfeld factor at HSE06's harmonic mean mass. That analysis is by our own code. There is no spin–orbit coupling, dispersion term, vibrational entropy or narrowing of the gap by vibrations.", "lab_check": {"result": "This kind missed most of the marks that were set before it was compared with measurements. Only its levels passed. The figures are HSE06's, mostly for Si, Ge and GaN, and no gate oxide or silicon nitride was checked.", "levels": "Passed in HSE06 and DD-r²SCAN, and missed in the other two. 55 of 57 were found, and missed by 0.13 eV on average (10% of the gap), and by up to 0.67. DD-r²SCAN's missed by 0.13, HISS's by 0.18 and r²SCAN's by 0.28. Differences within a host missed by 0.14 eV, which is 90% of their mean size, though those over 0.2 eV had the right sign in 93% of pairs. The only three in oxides (Ga₂O₃ and ZnO) were all about 0.4 eV too shallow (34 to 71% of their depth). HSE06's gaps of GaN and AlN are 8% too narrow, and the other hybrids' 5 to 16% too wide. Oxides' gaps may be further off.", "relaxation_energies": "Missed. 20 were too large by 0.17 eV on average (53% of the measured mean), as an offset and not a factor, and the other hybrids' were larger still. In GaN about 0.07 eV of that comes from how the measured ones are defined. Changes within a host were good to 28%, and those over 0.1 eV had the right sign in 96% of pairs. Ten phonon energies were 37% too low, largely as they leave out the ions beyond the cell.", "light": "Missed. All 16 energies were too low, by 0.45 eV on average (17%; DD-r²SCAN's missed by 12% and HISS's by 11%) and by up to 1.3 in ZnO, though changes over 0.2 eV within a host all had the right sign. Ten widths in GaN were within 11% on average, but their order was unreliable.", "cross_sections": "Missed badly. 30 of 44 got a value. The 16 that release under three times their relaxation energy were off by a median factor of 10, and by up to 10⁵. The other 14 were off by a median factor of about 6,000, and by up to 10¹⁰ or more, nearly all too low, as were all 7 at attractive centres.", "barriers": "Missed. The cross-sections' own had a value for only 11, which missed by 0.02 eV on average, or as much as their size. Of the 16 classical barriers on the curves, 8 were under 0.1 eV, and the rest were 0.12 to 2.3 eV. So a high barrier or a small cross-section here doesn't show that the real capture is slow."}, "known_error": "A random sample, of 69 levels of 25 defects, was repeated in HSE06 in a cell about twice as large, at one k-point. In gaps over 2 eV the levels moved by 0.3% of the gap on average, the relaxation energies by 1.5% of their mean and the barriers by 5% of theirs. In narrower gaps those were 1.3%, 7% and 27%, the last mostly in a few cases. Cross-sections typically moved under twofold, but at worst by over 10⁵ (in Ge). By the later, fuller set of those repeats, about one in nine distances between the minima, and one in seven Huang–Rhys factors, moved by 10% or more. Searching 26 crossings in all coordinates changed their barriers by about 20% of their mean, and lowered 5 by over 0.1 eV. In a small cell, VASP's HSE06 repeated 172 sums of the two relaxation energies to 0.3% of their mean in the wider gaps, and to 0.5% in the narrower. In one more it ended in another electronic state, and was 55% higher. A barrier that rests on an extended curve is rough. Searching 61 defects again, with three times the random moves, found a lower state at 7 of their 183 stable charges (4%).", "definitions": "Q is the mass-weighted distance along the straight line from the higher charge's minimum (x = 0) to the lower's (x = 1). A charge's relaxation energy is its energy at the other's structure above its own minimum. Its phonon energy is from the cell's curvature along Q about that minimum, and its Huang–Rhys factor counts the phonons in its relaxation. A barrier on the curves is the least classical energy at which the two states meet, with the carrier at its band's edge. Tunnelling or a crossing off the line can make a real activation energy far lower, and a repulsive centre's field adds to it. Marcus's is (released − λ)²/4λ, for the mean relaxation energy λ, where the two are within twofold. A capture is inverted if it releases more than the final charge's relaxation energy. Light's energies are vertical ones, between the level and that band's edge. They're given where they lie in the gap and both charges keep the carrier on the defect, and don't show that it glows. A width is at half height, for a Gaussian. It takes one vibration along the line for all those in the cell, and so is narrower than they would give wherever soft and stiff ones both take part. A cross-section is for direct capture by many phonons alone, into one final structure, and is the coefficient over √(3kT/m), with the density-of-states mass. It leaves out capture through excited or hydrogen-like states, other vibrations, Auger capture and light, so a real one can be far larger. The carrier is taken to be in its band, though many oxides trap holes by themselves. A host's atom between the sites, with an empty site beside it, has sometimes just swung aside by about 1 Å, with its bonds whole. A small v is a vacancy.", "notes_with_values_in_HSE06_unless_they_name_another_method": ["Some of these results are doubtful; see the notes after them."], "band_gap_eV": {"HSE06": 3.14, "DD-r²SCAN": 3.5, "HISS": 3.68, "r²SCAN": 2.61}, "level_above_valence_band_eV": {"HSE06": 2.76, "DD-r²SCAN": 2.83, "HISS": 3.14, "r²SCAN": 2.27}, "distance_between_the_minima_u½Å": {"HSE06": 2.25, "DD-r²SCAN": 2.48, "HISS": 2.25, "r²SCAN": 2.48}, "longest_move_of_an_atom_Å": {"HSE06": 0.24, "DD-r²SCAN": 0.28, "HISS": 0.23, "r²SCAN": 0.29}, "part_of_each_relaxation_energy_from_ions_beyond_the_cell_eV": 0.09, "states": [{"charge": 0, "net_spin_μB": 0, "structure_in_HSE06": "A 4-fold site of C is empty.", "relaxation_energy_eV": {"HSE06": 0.69, "DD-r²SCAN": 0.77, "HISS": 0.75, "r²SCAN": 0.72}, "phonon_energy_meV": {"HSE06": 34, "DD-r²SCAN": 34, "HISS": 35, "r²SCAN": 33}, "Huang_Rhys_factor": {"HSE06": 18.0, "DD-r²SCAN": 21.0, "HISS": 19.0, "r²SCAN": 20.0}}, {"charge": -1, "net_spin_μB": 1, "structure_in_HSE06": "A 4-fold site of C is empty. Of the host's other atoms, these have drawn together: Si–Si from 3.08 to 2.53 Å.", "relaxation_energy_eV": {"HSE06": 0.53, "DD-r²SCAN": 0.57, "HISS": 0.61, "r²SCAN": 0.52}, "phonon_energy_meV": {"HSE06": 28, "DD-r²SCAN": 27, "HISS": 30, "r²SCAN": 27}, "Huang_Rhys_factor": {"HSE06": 17.0, "DD-r²SCAN": 18.0, "HISS": 18.0, "r²SCAN": 17.0}}], "electron_capture": {"reaction": "v_C(0) + e⁻ → v_C(-1)", "centre": "neutral", "energy_released_eV": {"HSE06": 0.38, "DD-r²SCAN": 0.67, "HISS": 0.54, "r²SCAN": 0.33}, "barrier_rests_on_an_extended_curve_in": "HSE06, DD-r²SCAN, HISS and r²SCAN", "barrier_on_the_curves_eV": {"HSE06": 0.02, "DD-r²SCAN": 0.0, "HISS": 0.0, "r²SCAN": 0.03}, "Marcus's_barrier_eV": {"HSE06": 0.02, "DD-r²SCAN": 0.0, "HISS": 0.01, "r²SCAN": 0.03}, "emitted_light_eV": {"DD-r²SCAN": 0.1}, "absorbed_light_that_frees_the_carrier_eV": {"HSE06": 1.07, "DD-r²SCAN": 1.44, "HISS": 1.29, "r²SCAN": 1.05}, "direct_multiphonon_cross_section_at_300_K_cm²": {"HSE06": 7.9e-17, "DD-r²SCAN": 1.8e-16, "HISS": 1.3e-16, "r²SCAN": 5.9e-17}, "its_range_among_the_hybrids_in_decades": 0.4, "in_HSE06": {"coupling_eV_per_u½Å": 0.0042, "coupling_taken_at": "v_C(-1)", "Sommerfeld_factor_at_300_K": 1.0, "coefficient_at_300_K_cm³_per_s": 1.5e-09, "cross_section_cm²": {"150 K": 1.2e-16, "450 K": 6e-17}, "its_activation_energy_near_300_K_eV": -0.02}}, "hole_capture": {"reaction": "v_C(-1) + h⁺ → v_C(0)", "centre": "attractive", "energy_released_eV": {"HSE06": 2.76, "DD-r²SCAN": 2.83, "HISS": 3.14, "r²SCAN": 2.27}, "barrier_rests_on_an_extended_curve_in": "HSE06, DD-r²SCAN, HISS and r²SCAN", "barrier_on_the_curves_eV": {"DD-r²SCAN": "over 2.5", "HISS": "over 2.5", "r²SCAN": "1.1 to 2.2, by where the extension begins"}, "Marcus's_barrier_eV": {"HSE06": 1.88, "DD-r²SCAN": 1.75, "HISS": 2.23, "r²SCAN": 1.11}, "emitted_light_eV": {"HSE06": 2.07, "DD-r²SCAN": 2.06, "HISS": 2.39, "r²SCAN": 1.56}, "its_width_at_0_K_eV": {"HSE06": 0.4, "DD-r²SCAN": 0.4, "HISS": 0.42, "r²SCAN": 0.38}, "absorbed_light_that_frees_the_carrier_eV": {"DD-r²SCAN": 3.4}, "doubts_on_the_cross_section": "In HSE06 the capture releases over three times its relaxation energy, where one vibration gives far too little, and other routes usually take over. An attractive centre often captures much faster through its hydrogen-like states.", "direct_multiphonon_cross_section_at_300_K_cm²": {"HSE06": "under 1e-24", "DD-r²SCAN": "under 1e-24", "HISS": "under 1e-24"}, "in_HSE06": {"coupling_eV_per_u½Å": 0.041, "coupling_taken_at": "v_C(-1)", "Sommerfeld_factor_at_300_K": 13.0}}, "agreement_between_methods": {"the_level_lies": {"in the gap's upper half": "HSE06, DD-r²SCAN, HISS and r²SCAN"}, "the_lower_barrier_on_the_curves_is": {"the electron's": "HSE06, DD-r²SCAN and HISS"}, "the_electron's_capture_is": {"not inverted": "HSE06, HISS and r²SCAN", "inverted": "DD-r²SCAN"}, "the_hole's_capture_is": {"inverted": "HSE06, DD-r²SCAN, HISS and r²SCAN"}, "range_of_λ_among_the_hybrids_as_percent_of_its_mean": 10}, "atoms_in_HSE06": {"orbital_that_takes_the_carrier": "By Löwdin's projections at x = 0.5 and one k-point, which can make like atoms differ, it has 26% on Si2 (mostly p) and 25% on Si4 (mostly p), and 8% on the half of the atoms that is furthest from the defect.", "bonds_and_near_distances_that_change_most_Å_from_0_to_-1": ["Si4–Si1 3.121 → 2.855", "Si2–Si1 3.112 → 2.871", "Si2–Si4 2.751 → 2.985", "Si3–Si1 2.725 → 2.531", "C5–Si1 1.870 → 1.939", "Si1–C4 1.869 → 1.936", "Si6–C2 1.938 → 1.876", "Si5–C1 1.937 → 1.875", "Si1–C3 2.005 → 2.061"], "shortest_distances_between_a_vacancy's_neighbours_Å": ["Si–Si 2.73 → 2.53 (3.08 in the perfect crystal)", "Si–Si 2.75 → 2.99 (3.08 in the perfect crystal)", "Si–Si 3.12 → 2.85 (3.08 in the perfect crystal)", "Si–Si 3.11 → 2.87 (3.08 in the perfect crystal)", "Si–Si 3.14 → 3.11 (3.08 in the perfect crystal)", "Si–Si 3.15 → 3.12 (3.08 in the perfect crystal)"], "columns": "atom | place at x = 0, in Å from the defect's middle | move to x = 1, in Å | moments at x = 0 and 1, in μB | Bader charges likewise", "nearest_atoms": ["Si1 | 1.54 -0.89 0.40 | -0.21 0.11 -0.04 | 0.00 0.10 | 2.05 1.96", "Si2 | -0.17 1.69 0.72 | 0.16 0.05 -0.02 | 0.00 0.20 | 2.07 1.91", "Si3 | 0.19 -0.11 -1.83 | 0.01 -0.01 0.03 | 0.00 0.06 | 2.08 1.93", "Si4 | -1.56 -0.69 0.72 | 0.06 -0.17 -0.02 | 0.00 0.20 | 2.07 1.91", "C1 | 1.46 2.56 0.01 | 0.07 0.12 -0.01 | 0.00 0.05 | -2.77 -2.84", "C2 | -1.49 -2.54 0.01 | -0.06 -0.13 -0.01 | 0.00 0.06 | -2.77 -2.84", "C3 | 1.48 -0.86 2.41 | -0.01 0.01 0.01 | 0.00 0.00 | -2.75 -2.75", "C4 | 1.56 -2.71 -0.04 | -0.05 0.04 0.01 | 0.00 0.02 | -2.87 -2.84", "C5 | 3.13 0.00 -0.03 | -0.07 0.02 0.01 | 0.00 0.02 | -2.87 -2.84", "Si5 | 1.50 4.39 0.63 | 0.03 0.05 -0.01 | 0.00 0.02 | 2.82 2.85", "Si6 | -3.06 -3.50 0.64 | -0.02 -0.05 0.00 | 0.00 0.02 | 2.82 2.85"]}, "curves_in_HSE06": {"columns": "x | Q in u½Å | the cell's energy in eV above its own minimum, of v_C(0) | of v_C(-1). Brackets mark a point that the curve leaves out, as one charge's electrons are changing their state there or before it, and a dash one that wasn't obtained.", "points": ["-1.81 | -4.07 | 2.604 | –", "-1.34 | -3.02 | 1.405 | –", "-0.89 | -2.01 | 0.610 | –", "-0.46 | -1.03 | 0.155 | (0.706)", "0.00 | 0.00 | 0.000 | (0.446)", "0.25 | 0.56 | 0.042 | 0.262", "0.50 | 1.12 | 0.164 | 0.117", "0.75 | 1.69 | 0.354 | 0.029", "1.00 | 2.25 | 0.603 | 0.000", "1.55 | 3.48 | 1.342 | 0.156", "2.06 | 4.62 | 2.278 | 0.635", "2.52 | 5.67 | (3.281) | 1.378", "3.10 | 6.97 | – | 2.768"]}, "host_crystal": {"primitive_cell_Å": ["3.0779 0.0000 0.0000", "-1.5390 2.6655 0.0000", "0.0000 0.0000 10.0772"], "supercell_matrix": [[0, 4, 0], [2, -1, -1], [-5, -2, 0]], "nearest_image_Å": 12.3, "means_over_directions_in_r²SCAN": {"optical_permittivity": 6.64, "static_permittivity": 10.0, "mean_longitudinal_optical_phonon_meV": 121}, "masses_of_one_band_and_valley_in_HSE06": {"electron": {"density_of_states": 0.35, "harmonic_mean": 0.34}, "hole": {"density_of_states": 1.6, "harmonic_mean": 0.68}}}, "notes_on_the_results": {"notes_with_values_in_HSE06_unless_they_name_another_method": ["At the other charge's structure v_C(0) has a lower electronic state than the one whose values are given: by 0.08 eV in DD-r²SCAN (net spin 0 μB) and 0.05 eV in r²SCAN (net spin 0 μB).", "v_C(-1) is never the lowest charge (a negative U), by at least 0.01 eV: 0 and -2 are equal at 2.74 eV from the valence band's edge.", "In HSE06, DD-r²SCAN, HISS and r²SCAN the carrier changes its orbital on the defect between the minima. The curves keep to one orbital, so barriers beyond that change are less sure.", "In r²SCAN the range of the hole's barrier includes an extension from a point at which two orbitals seem to mix, which tends to be too high."]}, "run_times": ["HSE06 relaxation and search for lower electronic states in our DFT code, 3 runs (159 atoms): 22 to 25 s each on one H200.", "HSE06 in our DFT code: both charges' relaxations, the points of both curves, and the searches for lower electronic states (159 atoms): 177 s on one H200.", "HSE06 relaxation of the perfect supercell, and band edges in the primitive cell, in our DFT code (160 atoms): 12 s on one H200.", "HSE06 electron–phonon couplings with the band edges in our DFT code (159 atoms): 123 s on one H200.", "DD-r²SCAN in our DFT code: both charges' relaxations, the points of both curves, and the searches for lower electronic states (159 atoms): 240 s on one H200.", "DD-r²SCAN relaxation of the perfect supercell, and band edges in the primitive cell, in our DFT code (160 atoms): 15 s on one H100.", "HISS in our DFT code: both charges' relaxations, the points of both curves, and the searches for lower electronic states (159 atoms): 260 s on one H200.", "HISS relaxation of the perfect supercell, and band edges in the primitive cell, in our DFT code (160 atoms): 33 s on one H200.", "r²SCAN in our DFT code: both charges' relaxations, the points of both curves, and the searches for lower electronic states (159 atoms): 498 s on 32 vCPUs (AMD EPYC).", "r²SCAN relaxation of the perfect supercell, and band edges in the primitive cell, in our DFT code (160 atoms): 17 s on 32 vCPUs (AMD EPYC)."]}